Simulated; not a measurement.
{"formula": "CuSn2Sb3", "space_group": "Cc", "property": "surface energy and work function", "of": {"face": "(0 0 1)", "terminations": ["Sb, with 2 Sb at 0.24 Å beneath it as cut", "Cu, with 2 Sn at 0.10 Å beneath it as cut"]}, "method": {"name": "r²SCAN+rVV10 on a slab", "program": "dft", "known_error": "In our r²SCAN tests, work functions were 0.2 eV too low on average and up to 0.7 (37 faces of 16 crystals), and five elements' mean surface energies within 21% of measurement; compounds' are untested."}, "notes": ["The surface stress is rough: in our test on one face of a metal, it went from 0.8 to 1.9 N/m with the mesh and the thickness.", "The cut breaks 3.9 Sn–Sb (2.85 to 2.86 Å) and 1.9 Cu–Sb (2.51 Å) bonds per nm², for the two new faces together.", "The slab's two sides differ, so its energy and stress are their means, and any pair of numbers is in the order of the terminations.", "The slab is bare and stoichiometric. A learned potential (PET-OMat) chose its cut and starting positions, from which r²SCAN+rVV10 relaxed it, with its middle held. A reconstruction may have been missed, and no other thickness was tried.", "The values leave out spin–orbit coupling."], "values": {"mean_surface_energy_J_per_m2": 0.64, "work_function_eV": [5.16, 4.77], "mean_tensile_surface_stress_averaged_over_directions_N_per_m": 0.9, "outer_atoms_move_out_from_slab_middle_A": [{"Sb": -0.17}, {"Cu": -0.81}]}, "structure": {"cell": {"a": 7.728, "b": 13.352, "c": 7.716, "beta": 109.68}, "sites": [["Cu", "4a", 0, 0.0805, 0], ["Sn", "4a", 0.0046, 0.2453, 0.5131], ["Sn", "4a", 0.023, 0.4178, 0.0136], ["Sb", "4a", 0.3488, 0.0826, 0.1227], ["Sb", "4a", 0.3939, 0.2642, 0.6215], ["Sb", "4a", 0.4093, 0.4332, 0.1558]], "relaxed_in": "r²SCAN+rVV10", "starting_structure": "a calculated one from the Alexandria database", "slab": {"atoms": 24, "thickness_A": 14.5, "surface_cell": {"a": 7.71, "b": 7.71, "gamma": 119.9}}}, "ground_state": {"method": "r²SCAN+rVV10", "program": "dft", "energy_above_hull_meV_per_atom": 39, "magnetic_order": "none"}, "run_times": {"this_property": ["The learned potential PET-OMat, first guess at the structure, which DFT may not use (12 atoms): 12 s on 4 vCPUs (AMD EPYC).", "The learned potential PET-OMat, screening and relaxations of candidate slabs, 4 runs (at most 112 atoms): from 53 s (1 face) to 6.7 min (14 faces) on 16 vCPUs, summing to 10 min.", "r²SCAN+rVV10 relaxation in a fixed cell (24 atoms, 25 k-points, cell with vacuum, 6 steps): 97 s on 16 vCPUs (AMD EPYC).", "r²SCAN+rVV10 single point (24 atoms, 64 k-points, cell with vacuum): 2.1 min on 16 vCPUs (AMD EPYC).", "r²SCAN+rVV10 single point (12 atoms, 576 k-points): 6.0 min on 4 vCPUs (AMD EPYC 7R13).", "r²SCAN+rVV10 single point (12 atoms, 490 k-points): 5 s on one H100 GPU.", "r²SCAN+rVV10 relaxation in a fixed cell, 4 runs (cell with vacuum): from 85 s (24 atoms, 25 k-points, 6 steps) to 9.2 min (48 atoms, 15 k-points, 11 steps) on 16 vCPUs (Intel Xeon), summing to 15 min.", "r²SCAN+rVV10 single point, 6 runs: from 55 s (24 atoms, 49 k-points, cell with vacuum) to 5.8 min (48 atoms, 28 k-points, cell with vacuum) on 16 vCPUs (Intel Xeon), summing to 15 min.", "Together these used 12 vCPU-hours and 5 s of an H100.", "These runs were for 5 cuts of its faces together."]}}